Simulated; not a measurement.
{"formula": "C4H4O2", "space_group": "P2_1", "property": "effective masses", "method": {"name": "r²SCAN+rVV10 without spin–orbit coupling or phonons, as the bare bands' conductivity masses, averaged over each edge's carriers at 300 K", "program": "The DFT code and BoltzTraP2 26.3.1"}, "notes": ["A carrier's mass is the harmonic mean over directions.", "The distance to the next band is the least at one k-point, among the states within 0.1 eV of the edge.", "Coordinates of k are in the reciprocal axes of the conventional cell.", "The remaining notes are on the crystal's structure and ground state.", "In a crystal of molecules, the gap in r²SCAN+rVV10 was typically 35 to 45% narrower than by G₀W₀ in our tests."], "caution": "Some of these results are doubtful; see the notes after them.", "values": {"electron_mass_mₑ": 2.0, "electron_masses_by_direction_mₑ": {"at 17° from a": 1.3, "along b": 2.1, "at 17° from the normal to the ab plane": 3.6}, "electron_density_of_states_mass_mₑ": 2.0, "effective_density_of_conduction_states_at_300_K_per_cm3": 7.2e+19, "conduction_bottom_at": "zone-boundary point k = (0, 0, 0.5)", "distance_to_the_next_conduction_band_eV": 0.25, "hole_mass_mₑ": 3.6, "hole_masses_by_direction_mₑ": {"along b": 1.8, "at 9° from [10−1]": 4.1, "at 30° from [101]": 27}, "hole_density_of_states_mass_mₑ": 7.0, "effective_density_of_valence_states_at_300_K_per_cm3": 4.7e+20, "valence_top_at": "zone-boundary point k = (0, 0, 0.5)", "distance_to_the_next_valence_band_eV": 0.3}, "structure": {"cell": {"a": 3.669, "b": 6.977, "c": 7.651, "beta": 102.18}, "sites": [["C", "2a", 0.057, 0, 0.4171], ["C", "2a", 0.1621, 0.1533, 0.312], ["C", "2a", 0.2522, 0.2824, 0.2249], ["C", "2a", 0.3588, 0.431, 0.1175], ["H", "2a", -0.0551, 0.0551, 0.5286], ["H", "2a", 0.1526, 0.4099, 0.6671], ["H", "2a", 0.298, 0.9101, 0.4721], ["H", "2a", 0.4137, 0.7039, 0.1016], ["O", "2a", 0.3289, 0.6047, 0.1806], ["O", "2a", 0.4706, 0.4009, 0.9794]], "relaxed_in": "r²SCAN+rVV10", "starting_structure": "a measured one from the Crystallography Open Database"}, "ground_state": {"method": "r²SCAN+rVV10", "program": "dft", "energy_above_hull_meV_per_atom": 358, "magnetic_order": "none"}, "notes_on_the_results": {"notes": ["The remaining notes are on the crystal's structure and ground state.", "Its volume ends 10% smaller than in the measured structure from which it began. The calculation leaves out thermal and zero-point expansion.", "Another structure of this formula, in space group P2_12_12_1, made of separate C₆H₆O₃ molecules, lies 154 meV per atom below the crystal."], "on_the_method": {"known_error": "We have no test on crystals of molecules or on bands as narrow as its holes', whose masses depend strongly on the functional, and whose real carriers often hop as small polarons."}}, "run_times": {"this_property": ["r²SCAN+rVV10 single point with band energies, 5 runs (20 atoms, 54 k-points): from 8 s (bands at 320 k-points) to 15 s (bands at 285 k-points) on 16 vCPUs, summing to 58 s.", "r²SCAN+rVV10 single point with band energies (20 atoms, 54 k-points, bands at 1 k-point): 14 s on 4 vCPUs (Intel Xeon).", "BoltzTraP2, band interpolation and Boltzmann transport (20 atoms, 4 bands, 568 irreducible k-points): 5 s on 4 vCPUs (Intel Xeon).", "Together these used 17 vCPU-minutes."]}}